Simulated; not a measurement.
{"formula": "Ba2ScOsO6", "space_group": "Fm-3m", "property": "Bader charges", "method": {"name": "r²SCAN, with Bader's analysis of the density", "program": "our DFT code", "known_error": "In our tests on over 100 crystals, our DFT code's and VASP's mean charges of an element differed by 0.01 e in the median, and by about 0.3 e at most, in perchlorates, where our DFT code's match a calculation with all the electrons."}, "notes": ["A Bader charge is not an oxidation state: in a salt it's usually smaller, and in an alloy it also counts how the atoms share the space.", "Our own script averages the atoms' charges, and gives any maximum of the density on a bond between two like atoms of a non-metal or metalloid to those atoms.", "The values leave out spin–orbit coupling.", "The remaining notes are on the crystal's structure and ground state.", "The magnetic orders were compared without spin–orbit coupling, which is strong on Os, and can change which is lowest.", "r²SCAN can choose the wrong magnetic order, or give one to a crystal that really has none."], "caution": "The crystal's structure or ground state is in some doubt; see the notes after the results.", "values": {"mean_charges_e": {"Ba": 1.58, "Sc": 2.08, "Os": 2.31, "O": -1.26}, "mean_basin_volumes_Å3": {"Ba": 21.2, "Sc": 8.3, "Os": 10.5, "O": 12.4}}, "structure": {"cell": {"a": 8.157}, "sites": [["Ba", "8c", 0.25, 0.25, 0.25], ["Sc", "4a", 0, 0, 0], ["Os", "4b", 0.5, 0.5, 0.5], ["O", "24e", 0.2583, 0, 0]], "relaxed_in": "r²SCAN", "starting_structure": "a calculated one from the Materials Project"}, "ground_state": {"method": "r²SCAN", "program": "our DFT code", "energy_above_hull_meV_per_atom": 0, "magnetic_order": "antiferromagnetic"}, "notes_on_the_results": {"notes": ["The remaining notes are on the crystal's structure and ground state.", "Without a U, the gap in r²SCAN of a compound with moments on an open d shell can be several times too narrow."]}, "run_times": {"this_property": ["Our DFT code, r²SCAN single point with Bader charges (20 atoms, 150 k-points, spin-polarised): 19 s on 16 vCPUs (AMD EPYC)."]}}